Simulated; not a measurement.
{"formula": "Co3ZnN", "space_group": "Pm-3m", "property": "relaxed structure and formation energy", "method": {"name": "r²SCAN", "program": "dft", "known_error": "On magnetic metals in our tests, it missed measured formation enthalpies by 0.08 eV per atom and volumes by 2% on average. Its competing phases and elements may have used any of our builds. Put on one zero, their energies agreed within 0.13 meV per atom in nine of ten, but about one magnetic run in fifty ended in another state."}, "notes": ["A learned potential took the relaxation's first steps, and DFT finished it. No distortion of lower symmetry was looked for, except any that an order of spins or orbitals brings, so the crystal may be unstable against one.", "The hull is built from a list of measured and predicted phases of these elements, in the same method. Most of those were relaxed by a learned potential and then loosely by DFT, which in a few left the potential's cell as it was.", "In our tests the cohesive energies of 22 transition metals missed by 0.4 eV per atom on average, and a compound carries its elements' errors in proportion.", "The states at the Fermi level are averaged over about 0.1 eV.", "Our list of phases has no other structure of this formula, so none was compared.", "r²SCAN can give a metal moments that are too large, or that the real one lacks, and can choose the wrong order."], "structure": {"cell": {"a": 3.72}, "sites": [["Co", "3c", 0, 0.5, 0.5], ["Zn", "1a", 0, 0, 0], ["N", "1b", 0.5, 0.5, 0.5]], "relaxed_in": "r²SCAN", "before_relaxation": {"source": "a calculated one, made by putting other elements into a structure from the Materials Project or the Crystallography Open Database and relaxing it with the learned potential PET-OMat", "space_group": "Pm-3m", "cell": {"a": 3.744}, "sites": [["Co", "3c", 0, 0.5, 0.5], ["Zn", "1a", 0, 0, 0], ["N", "1b", 0.5, 0.5, 0.5]]}}, "values": {"formation_energy_eV_per_atom": -0.05, "energy_above_hull_meV_per_atom": 0, "cohesive_energy_eV_per_atom": 4.14, "band_gap_eV": 0.0, "states_at_fermi_level_per_eV_per_atom": 0.5, "unenhanced_sommerfeld_coefficient_mJ_per_K2_per_mol_of_atoms": 1.17, "density_g_per_cm3": 8.27, "volume_Å3_per_atom": 10.29, "magnetic_order": "ferromagnetic", "kind_of_order_is_decided_in_this_method": true, "net_moment_μB_per_formula_unit": 3.56, "dimensions_of_bonding": 3, "is_polar": false, "nearest_neighbours_Å": {"Co–N": 1.86, "Co–Zn": 2.63}, "neighbours": {"Co": "2 N at 1.86 Å (180° apart), 8 Co at 2.63 Å and 4 Zn at 2.63 Å", "Zn": "12 Co at 2.63 Å [cuboctahedron]", "N": "6 Co at 1.86 Å [NCo₆ octahedron]"}, "shortest_distances_of_other_pairs_Å": {"Zn–Zn": 3.72}, "lowest_mixture_of_other_formulas": [{"formula": "Co", "share_of_atoms": 0.467}, {"formula": "Co2Zn3", "space_group": "P4_132", "share_of_atoms": 0.333, "formation_energy_eV_per_atom": -0.069, "structure_is_from": "our own calculations"}, {"formula": "N2", "space_group": "Pa-3", "share_of_atoms": 0.2, "formation_energy_eV_per_atom": -0.016, "structure_is_from": "the Materials Project"}], "energy_above_that_mixture_meV_per_atom": -24}, "notes_on_the_results": {"notes": ["The formation energy is relative to ferromagnetic fcc Co (lower in r²SCAN than its usual form), hcp Zn and N₂ molecules.", "The relaxed crystal is itself among the listed phases, one built by analogy with a form of Ni₃ZnN."]}, "run_times": {"relaxation_and_ground_state": ["r²SCAN single point, 13 runs: from 2 s (5 atoms, 686 k-points, light settings) to 61 s (10 atoms, 968 k-points, spin-polarised) on 4 vCPUs, summing to 3.4 min.", "r²SCAN relaxation, 2 runs (spin-polarised, 6 steps): 10 s (5 atoms, 686 k-points) and 25 s (10 atoms, 384 k-points) on 4 vCPUs.", "r²SCAN relaxation (10 atoms, 7×7×7 k-mesh, spin-polarised, 5 steps): 2.6 min on 4 vCPUs (Intel Xeon 6975P-C).", "r²SCAN single point with band energies (5 atoms, 13×13×13 k-mesh, bands at 146 k-points, spin-polarised): 9 s on 4 vCPUs (AMD EPYC 9R45).", "Together these used 27 vCPU-minutes."]}}